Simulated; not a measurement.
{"material": "amorphous In₅₆Sn₂₅Zn₁₄Ga₅ oxide", "family": "amorphous oxide semiconductors", "design": {"base": "In", "second": "Sn", "second_percent": 25, "third": "Zn", "third_percent": 14, "fourth": "Ga", "fourth_percent": 5}, "nominal_atomic_percent": {"Ga": 1.96, "In": 21.92, "O": 60.86, "Sn": 9.78, "Zn": 5.48}, "method": "One cell of this glass, which learned potentials quenched from the melt and DFT then relaxed. One cell's values scatter about the glass's. Springs kept the hot anions from pairing. So fast a quench leaves more disorder than a real glass has, and the composition may really crystallise or unmix. VASP then calculated the cells in r²SCAN+rVV10 at one k-point, without spin. A cell counts as relaxed if no force is over 0.15 eV/Å. A learned potential proposes how the ions follow a strain or a field, and directions in which it slides are pinned. That can leave one cell's modulus a fifth too high. The moduli are Voigt's averages, an upper bound. Neighbours are counted within 1.32 times the cation's usual distance to its three nearest anions, and their means are over the cations. The mean bond length averages each kind of bond's median. The formation energy is from the elements' crystals and molecules, whose runs had their own cutoff and k-meshes, with no correction. The electrons' responses are plain r²SCAN's. ε∞ is from our DFT code, by perturbation theory on a 3×3×3 mesh, with the cells as VASP had relaxed them. The ions' part of κ is VASP's, with Born charges from a finite field at one k-point. The spectrum is VASP's, of independent electrons on a 3×3×3 mesh, with the empty bands raised by HSE06's shift. Tauc's line is fitted where α is 30,000 to 200,000 per cm, and no gap is given where it ends well below the cells' lowest transitions. The index is at 633 nm, from our DFT code's ε∞, with that spectrum's dispersion.", "check_against_measurements": {"summary": "Against measurements on dense films and bulk glasses of oxides and oxynitrides, this method's mean error, and its root-mean-square error in a change, were: density 1% low and 5% (45 cases); Young's modulus 18% low and 21% (29 cases); index 1% high and 3% (34 cases); dielectric constant κ 3% low and 37% (76 cases); Tauc gap 13% low and 23% (31 cases, and 1 with no value). Over amorphous materials of all sorts, they were 1% high and 2% for 50 bond lengths, and 1% high and 13% for 53 coordination numbers. No formation energy or thermal conductivity was compared. Those cases had ε∞ from VASP's finite field at one k-point, so the index and κ with our DFT code's ε∞ haven't been compared with measurements.", "properties": {"density": {"bar": "met", "least_change_taken_as_resolved": "12%"}, "Young's modulus": {"bar": "missed, with an error in a change of 21% (23% among films), against a bar of 11% and 64% for predicting no change", "least_change_taken_as_resolved": "26%"}, "refractive index": {"bar": "missed, with an error in a change of 4.1% among films, against a bar of 3.5% and 19% for predicting no change", "least_change_taken_as_resolved": "7%"}, "dielectric constant κ": {"bar": "missed, with an error in a change of 37% (45% among films), against a bar of 15% and 90% for predicting no change", "least_change_taken_as_resolved": "57%"}, "mean bond length": {"bar": "missed, with an error in a change of 2.7% among films, against a bar of 2% and 22% for predicting no change", "least_change_taken_as_resolved": "4%"}, "mean coordination number": {"bar": "missed, with an error in a change of 13% (15% among films), against a bar of 10% and 69% for predicting no change", "least_change_taken_as_resolved": "17%"}}}, "atoms_in_the_cell": {"Ga": 2, "In": 22, "O": 60, "Sn": 9, "Zn": 6}, "density_g_per_cm3": 6.52, "youngs_modulus_gpa": 104.792, "mean_coordination": 5.462, "mean_bond_length_angstrom": 2.105, "formation_energy_ev_per_atom": -1.755, "static_dielectric_constant": 16.701, "refractive_index": 2.146, "bulk_modulus_gpa": 105.067, "shear_modulus_gpa": 39.284, "electronic_dielectric_constant": 4.34, "hse06_gap_between_levels_at_gamma_ev": 2.133, "failures": [], "structure_from_the_learned_potential": {"cubic_cell_side_angstrom": 10.904, "positions_angstrom": {"Ga": [[10.608, 2.456, 4.626], [6.876, 0.174, 8.047]], "In": [[10.452, 7.132, 5.538], [7.26, 5.856, 2.26], [3.919, 6.54, 5.943], [1.608, 4.973, 4.291], [3.822, 5.105, 2.071], [6.941, 0.698, 4.838], [9.736, 3.799, 7.669], [6.886, 8.431, 4.529], [2.574, 8.215, 3.201], [4.791, 2.793, 10.819], [9.84, 10.52, 6.731], [7.934, 3.462, 10.253], [1.509, 9.324, 8.012], [1.339, 2.315, 1.876], [6.879, 2.909, 2.444], [7.173, 6.598, 7.243], [9.908, 6.782, 9.259], [5.515, 3.339, 7.82], [10.221, 4.715, 1.255], [2.773, 10.417, 0.564], [3.998, 0.154, 3.509], [1.902, 1.751, 6.697]], "O": [[2.99, 8.918, 9.856], [2.67, 0.024, 7.512], [1.825, 6.205, 5.988], [1.618, 8.529, 1.235], [8.206, 10.007, 4.117], [8.392, 7.203, 5.537], [3.201, 3.729, 3.504], [8.164, 1.614, 3.383], [5.373, 6.748, 8.606], [5.418, 10.123, 4.805], [9.307, 3.199, 5.678], [3.68, 2.88, 8.963], [9.063, 2.242, 8.984], [6.045, 4.164, 9.686], [10.74, 1.312, 3.147], [6.181, 2.399, 5.978], [6.087, 7.372, 2.964], [10.508, 9.57, 2.767], [3.359, 6.378, 3.728], [0.754, 2.722, 8.323], [2.925, 3.513, 0.762], [1.605, 1.075, 10.575], [8.257, 4.119, 1.373], [4.024, 9.383, 2.094], [6.496, 4.364, 3.961], [5.688, 9.121, 10.427], [6.124, 1.535, 8.973], [10.732, 10.615, 8.632], [0.917, 7.558, 9.038], [0.353, 3.918, 2.958], [2.168, 5.339, 9.442], [0.665, 7.117, 3.693], [7.972, 0.3, 6.641], [9.69, 8.131, 0.088], [5.762, 7.365, 5.942], [7.46, 9.951, 1.29], [3.313, 8.25, 7.196], [5.594, 4.418, 1.378], [0.225, 0.816, 5.646], [0.072, 8.849, 6.504], [4.51, 0.74, 0.403], [4.385, 4.453, 6.3], [6.908, 6.941, 0.409], [9.472, 4.877, 9.846], [0.724, 6.201, 0.883], [10.377, 5.806, 7.324], [3.914, 6.629, 0.57], [7.512, 4.538, 7.35], [5.519, 9.939, 7.585], [7.79, 10.416, 9.55], [3.531, 1.486, 5.344], [2.302, 0.585, 2.385], [8.177, 7.752, 8.687], [6.805, 2.058, 0.546], [5.373, 1.757, 3.385], [2.519, 9.756, 4.567], [9.525, 0.817, 0.648], [9.283, 6.373, 2.405], [1.122, 3.329, 5.516], [0.274, 3.133, 0.164]], "Sn": [[6.374, 0.218, 10.857], [9.066, 0.048, 2.428], [4.652, 8.582, 8.696], [7.798, 8.589, 10.529], [10.624, 7.771, 1.902], [2.12, 7.108, 10.636], [4.627, 3.099, 4.785], [10.562, 1.22, 9.938], [1.952, 3.353, 9.841]], "Zn": [[7.563, 3.907, 5.474], [0.914, 10.703, 3.936], [5.335, 8.169, 1.369], [5.551, 5.911, 10.348], [3.953, 10.179, 6.231], [1.439, 5.874, 7.781]]}}, "structure_relaxed_by_dft": {"cubic_cell_side_angstrom": 10.901, "positions_angstrom": {"Ga": [[10.605, 2.463, 4.627], [6.882, 0.186, 8.045]], "In": [[10.463, 7.122, 5.548], [7.259, 5.86, 2.248], [3.91, 6.537, 5.948], [1.61, 4.977, 4.296], [3.824, 5.1, 2.065], [6.938, 0.699, 4.843], [9.731, 3.784, 7.663], [6.887, 8.427, 4.534], [2.579, 8.205, 3.198], [4.788, 2.774, 10.795], [9.839, 10.507, 6.713], [7.927, 3.466, 10.255], [1.516, 9.322, 8.013], [1.355, 2.337, 1.9], [6.872, 2.909, 2.443], [7.171, 6.598, 7.24], [9.905, 6.78, 9.253], [5.505, 3.354, 7.811], [10.217, 4.716, 1.245], [2.761, 10.416, 0.559], [3.998, 0.147, 3.5], [1.908, 1.756, 6.701]], "O": [[3.0, 8.912, 9.854], [2.673, 0.027, 7.513], [1.814, 6.211, 5.991], [1.615, 8.532, 1.226], [8.213, 10.003, 4.126], [8.402, 7.222, 5.554], [3.185, 3.719, 3.492], [8.159, 1.618, 3.387], [5.368, 6.739, 8.598], [5.423, 10.114, 4.8], [9.293, 3.208, 5.672], [3.665, 2.874, 8.938], [9.055, 2.241, 8.991], [6.033, 4.158, 9.684], [10.737, 1.324, 3.138], [6.161, 2.389, 5.987], [6.096, 7.377, 2.958], [10.514, 9.574, 2.766], [3.366, 6.368, 3.728], [0.741, 2.728, 8.317], [2.935, 3.506, 0.757], [1.613, 1.071, 10.542], [8.254, 4.115, 1.386], [4.018, 9.383, 2.088], [6.448, 4.349, 3.972], [5.692, 9.122, 10.419], [6.104, 1.539, 8.979], [10.73, 10.611, 8.62], [0.918, 7.553, 9.039], [0.345, 3.934, 2.967], [2.161, 5.328, 9.452], [0.669, 7.114, 3.697], [7.984, 0.336, 6.639], [9.691, 8.128, 0.096], [5.761, 7.338, 5.921], [7.46, 9.954, 1.299], [3.314, 8.247, 7.189], [5.604, 4.433, 1.374], [0.229, 0.82, 5.644], [0.083, 8.842, 6.504], [4.506, 0.729, 0.4], [4.363, 4.452, 6.295], [6.917, 6.936, 0.403], [9.467, 4.884, 9.871], [0.744, 6.192, 0.902], [10.364, 5.791, 7.33], [3.915, 6.628, 0.572], [7.499, 4.533, 7.351], [5.537, 9.927, 7.576], [7.802, 10.42, 9.551], [3.519, 1.492, 5.329], [2.302, 0.593, 2.376], [8.17, 7.752, 8.688], [6.81, 2.052, 0.549], [5.367, 1.75, 3.372], [2.529, 9.752, 4.559], [9.523, 0.788, 0.643], [9.279, 6.379, 2.402], [1.119, 3.345, 5.531], [0.277, 3.119, 0.178]], "Sn": [[6.378, 0.216, 10.855], [9.07, 0.054, 2.439], [4.656, 8.577, 8.688], [7.8, 8.59, 10.53], [10.63, 7.768, 1.909], [2.122, 7.106, 10.633], [4.623, 3.1, 4.773], [10.555, 1.211, 9.933], [1.945, 3.34, 9.839]], "Zn": [[7.544, 3.901, 5.472], [0.921, 10.705, 3.939], [5.333, 8.174, 1.367], [5.554, 5.905, 10.349], [3.955, 10.188, 6.225], [1.429, 5.862, 7.786]]}}, "run_times": ["r²SCAN response to a field in our DFT code, 4 runs (99 to 102 atoms): 29 to 33 s each on one H100."]}